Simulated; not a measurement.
{"formula": "LaAu2Sn3", "space_group": "C2/m", "property": "electric field gradients and quadrupole couplings", "method": {"name": "r²SCAN", "program": "dft", "known_error": "These runs use's own PAW data, which differ from the ground state's."}, "notes": ["The gradients are for atoms at rest. Vzz is the tensor's principal value of largest size. A coupling is the size of eQVzz/h, for the isotope's tabulated quadrupole moment Q (Stone, IAEA, INDC(NDS)-0833, 2021). A site's number counts its element's sites in the structure's order.", "Spin–orbit coupling is left out, which can move the gradients at and beside Au and Sn. In our tests it moved some heavy elements' by next to nothing, and Bi's in Bi₂Se₃ by over half.", "The remaining notes are on the crystal's structure and ground state.", "r²SCAN puts grey tin, the reference for Sn, about 0.1 eV per atom too far below white tin, the metal (against the real difference in Mehl et al., arXiv:2010.07168). So a metal's formation energy can be about 0.1 eV too high for each Sn atom, as our fit to measured intermetallics also finds, with a wide scatter. That changes its energy above the hull only where elemental Sn is a competing phase."], "caution": "Some of these results are doubtful; see the notes after them.", "structure": {"cell": {"a": 16.054, "b": 4.859, "c": 9.046, "beta": 120.67}, "sites": [["La", "4i", 0.1372, 0, 0.1784], ["Au", "4i", 0.1862, 0, 0.6114], ["Au", "4i", 0.4807, 0, 0.1386], ["Sn", "4i", 0.0343, 0, 0.6959], ["Sn", "4i", 0.281, 0, 0.9637], ["Sn", "4i", 0.3506, 0, 0.5489]], "relaxed_in": "r²SCAN", "starting_structure": "a calculated one from the Alexandria database"}, "values": {"sites": {"La": {"Vzz_1e21_V_per_m2": -4.23, "asymmetry": 0.79, "isotope": "139La", "quadrupole_coupling_size_MHz": 21.1, "highest_NQR_line_MHz": 4.21}, "Au1": {"Vzz_1e21_V_per_m2": 10.4, "asymmetry": 0.29, "Vzz_axis": "at 89° to its shortest bond (to Sn)", "isotope": "197Au", "quadrupole_coupling_size_MHz": 138, "highest_NQR_line_MHz": 69.8}, "Au2": {"Vzz_1e21_V_per_m2": 8.1, "asymmetry": 0.96, "Vzz_axis": "along b", "isotope": "197Au", "quadrupole_coupling_size_MHz": 107, "highest_NQR_line_MHz": 61.3}, "Sn1": {"Vzz_1e21_V_per_m2": -14.2, "asymmetry": 0.81}, "Sn2": {"Vzz_1e21_V_per_m2": -8.09, "asymmetry": 0.35}, "Sn3": {"Vzz_1e21_V_per_m2": 21.7, "asymmetry": 0.47}}}, "ground_state": {"method": "r²SCAN", "program": "dft", "energy_above_hull_meV_per_atom": 61, "magnetic_order": "none"}, "notes_on_the_results": {"notes": ["By Löwdin's projections in the DFT code, Au1's d orbitals hold 9.59 electrons, and dxy + dx²−y² − (dxz + dyz)/2 − dz² is +0.01, with z along the axis of Vzz; Au2's d orbitals hold 9.60 electrons, and dxy + dx²−y² − (dxz + dyz)/2 − dz² is 0.00, with z along the axis of Vzz. These counts move charge from anions to cations, so they compare only between sites with like neighbours, and to about 0.03 electron. A positive imbalance makes Vzz more positive, but uneven p orbitals, which aren't counted, often outweigh it.", "The gradient at Au1 and Au2 is less sure than the known error says. Those of linear gold(I) were 11 to 38% too small, and those of square-planar gold(III) up to 1.9 mm/s off, most of all where the measured one is near zero.", "At La, Sn1, Sn2 and Sn3, a coarser mesh of k-points may change the gradient by up to a quarter, or by 0.04 × 10²¹ V/m² where it is small.", "Where the asymmetry is near 1, Vzz's sign and axis say little."]}, "run_times": {"this_property": ["r²SCAN single point with electric field gradients (12 atoms, 675 k-points): 35 s on 16 vCPUs (Intel Xeon).", "r²SCAN single point with electric field gradients on a coarser k-mesh as a check (12 atoms, 300 k-points): 1.8 min on 4 vCPUs (Intel Xeon).", "r²SCAN single point (12 atoms, 300 k-points): 23 s on 16 vCPUs (AMD EPYC).", "Together these used 23 vCPU-minutes."]}}